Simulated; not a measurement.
{"formula": "BiTeI", "space_group": "P3m1", "property": "the gap in a hybrid made for molecules, with unscreened exchange at long range", "method": {"name": "a long-range corrected hybrid, starting from the crystal as relaxed in r²SCAN+rVV10", "program": "dft", "settings": {"hybrid": "LC-wPBE"}, "run_in": "LC-ωPBE", "as_run": ["The DFT code calculated the crystal as relaxed in r²SCAN+rVV10, with no atom moved, in LC-ωPBE, which has no exact exchange at short range and 100% at long range, on PBE."], "in_general": "CAM-B3LYP (Yanai et al., 2004) and LC-ωPBE (Vydrov and Scuseria, 2006) lack a crystal's screening. Spin–orbit coupling and zero-point motion are left out. Allowing for those, in our tests CAM-B3LYP's gaps were 1 to 3 eV too wide in semiconductors and main-group oxides, and LC-ωPBE's 4 to 5, reaching 5 and 7 with partly filled d shells. CAM-B3LYP was within about 1 eV in alkali halides and alkaline-earth fluorides. The DFT code gives the levels and the moments. Our own scripts find the band edges, taking levels between the k-mesh's points from a like hybrid of shorter range.", "caveats": ["Spin–orbit coupling, which is left out, may narrow this gap. In our tests on 266 insulators with bismuth, pooled over methods from PBE and r²SCAN to hybrids and G₀W₀, it took 0.45 eV off the gap in the median, and up to 1.7.", "It is sometimes given in P3, a subgroup of this structure's P3m1."]}, "notes": ["The DFT code calculated the crystal as relaxed in r²SCAN+rVV10, with no atom moved, in LC-ωPBE, which has no exact exchange at short range and 100% at long range, on PBE."], "values": {"band_gap_by_LC-ωPBE_in_eV": 5.5}, "structure": {"cell": {"a": 4.357, "c": 7.012}, "sites": [["Bi", "1a", 0, 0, 0], ["Te", "1b", "1/3", "2/3", 0.2426], ["I", "1c", "2/3", "1/3", 0.7005]], "relaxed_in": "r²SCAN+rVV10", "starting_structure": "a calculated one from the Materials Project"}, "notes_on_the_results": {"notes": ["Band gap (LC-ωPBE): 5.50 eV, indirect, from a point near k = (0.04, 0.02, 0.49) to A. At their nearest, the two edges' k-points lie 0.09 Å⁻¹ apart. The least direct gap is 5.51 eV, at A. Spin–orbit coupling, which is left out, may narrow this gap. In our tests on 266 insulators with bismuth, pooled over methods from PBE and r²SCAN to hybrids and G₀W₀, it took 0.45 eV off the gap in the median, and up to 1.7. r²SCAN+rVV10's own gap is 1.47 eV, and its least direct gap is 1.50 eV. Here k is in the reciprocal axes of the conventional cell."]}, "run_times": {"this_calculation": ["LC-ωPBE single point (3 atoms, 144 k-points): 72 s on 16 vCPUs (Intel Xeon).", "The DFT code, double-range-separated hybrid single point with band energies (3 atoms, 144 k-points, bands at 1 k-point): 25 s on 16 vCPUs (Intel Xeon).", "Together these used 26 vCPU-minutes."]}}